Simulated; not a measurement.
{"formula": "BeF2", "space_group": "P3_121", "property": "infrared spectrum", "method": {"name": "r²SCAN, from the harmonic vibrations at Γ and the Born charges", "program": "dft", "known_error": "In our tests of r²SCAN on 200 measured infrared and Raman lines of 41 crystals, half of the frequencies were within 1.6% and nine in ten within 7%, soft ones worst, but no intensity was compared with a measurement."}, "notes": ["By symmetry, the optical modes are 4A1, seen in Raman spectra alone; 4A2, seen in infrared spectra alone; and 8E, seen in both Raman and infrared spectra.", "Only a few kinds of bond are examined in naming a mode's motion, so it may also stretch others.", "The lines are at their harmonic, transverse frequencies. Stability away from Γ wasn't calculated. Intensities are areas, averaged over directions and for a mole of the formula as it's written. A relative one has the largest as 100, and is null where symmetry forbids the line. Brackets give the direction of the field that is absorbed. Only the main shares of the kinetic energy are given.", "The remaining notes are on the crystal's structure and ground state.", "The gap of a halide in r²SCAN is typically 25 to 35% too narrow, by our tests."], "values": {"infrared_active_lines": 12, "strongest_line_cm-1": 764, "its_intensity_km_per_mol": 792, "total_intensity_km_per_mol": 1435, "highest_polar_longitudinal_frequency_cm-1": 995, "lines": [{"frequency_cm-1": 97, "symmetry": "E (⊥ c)", "relative_intensity": 0, "raman_active": true, "kinetic_energy": "F 98%"}, {"frequency_cm-1": 180, "symmetry": "A1", "relative_intensity": null, "raman_active": true, "kinetic_energy": "F 95%"}, {"frequency_cm-1": 196, "symmetry": "E (⊥ c)", "relative_intensity": 0, "raman_active": true, "kinetic_energy": "F 97%"}, {"frequency_cm-1": 268, "symmetry": "A2 (∥ c)", "relative_intensity": 1, "raman_active": false, "kinetic_energy": "F 96%"}, {"frequency_cm-1": 308, "symmetry": "E (⊥ c)", "relative_intensity": 0, "raman_active": true, "kinetic_energy": "F 93%"}, {"frequency_cm-1": 311, "symmetry": "A1", "relative_intensity": null, "raman_active": true, "kinetic_energy": "F 88%"}, {"frequency_cm-1": 370, "symmetry": "A1", "relative_intensity": null, "raman_active": true, "kinetic_energy": "F 75%, Be 25%"}, {"frequency_cm-1": 388, "symmetry": "E (⊥ c)", "relative_intensity": 11, "raman_active": true, "kinetic_energy": "F 80%, Be 20%"}, {"frequency_cm-1": 427, "symmetry": "A2 (∥ c)", "relative_intensity": 5, "raman_active": false, "kinetic_energy": "F 82%, Be 18%"}, {"frequency_cm-1": 600, "symmetry": "E (⊥ c)", "relative_intensity": 0, "raman_active": true, "kinetic_energy": "F 78%, Be 22%"}, {"frequency_cm-1": 764, "symmetry": "E (⊥ c)", "relative_intensity": 100, "raman_active": true, "kinetic_energy": "Be 61%, F 39%", "motion": "stretches Be–F"}, {"frequency_cm-1": 765, "symmetry": "A2 (∥ c)", "relative_intensity": 55, "raman_active": false, "kinetic_energy": "Be 64%, F 36%", "motion": "stretches Be–F"}, {"frequency_cm-1": 767, "symmetry": "A1", "relative_intensity": null, "raman_active": true, "kinetic_energy": "Be 58%, F 42%", "motion": "stretches Be–F"}, {"frequency_cm-1": 820, "symmetry": "E (⊥ c)", "relative_intensity": 1, "raman_active": true, "kinetic_energy": "Be 92%", "motion": "stretches Be–F"}, {"frequency_cm-1": 826, "symmetry": "A2 (∥ c)", "relative_intensity": 0, "raman_active": false, "kinetic_energy": "Be 95%", "motion": "stretches Be–F"}, {"frequency_cm-1": 878, "symmetry": "E (⊥ c)", "relative_intensity": 6, "raman_active": true, "kinetic_energy": "Be 73%, F 27%", "motion": "stretches Be–F"}]}, "structure": {"cell": {"a": 4.68, "c": 5.139}, "sites": [["Be", "3a", 0.4631, 0, "1/3"], ["F", "6c", 0.1339, 0.7213, 0.4441]], "relaxed_in": "r²SCAN", "starting_structure": "a measured one from the Crystallography Open Database"}, "ground_state": {"method": "r²SCAN", "program": "dft", "energy_above_hull_meV_per_atom": 0, "magnetic_order": "none"}, "notes_on_the_results": {"notes": ["The Born charges, as means over directions and each element's atoms, are 1.86 for Be and −0.93 for F. A line's dipole needn't follow from the mean Born charges, since their principal values run from −1.47 to −0.61 for F."]}, "run_times": {"this_property": ["r²SCAN DFPT Γ-point phonons, permittivity and Born charges with their ground state (9 atoms, 5×5×5 k-mesh, further k-points of its own for the field's response): 12 s on 16 vCPUs (AMD EPYC)."]}}